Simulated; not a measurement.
{"formula": "YMgCo", "space_group": "Cmcm", "property": "electric field gradients and quadrupole couplings", "method": {"name": "r²SCAN", "program": "dft", "known_error": "In our tests on 74 crystals, none a known magnet or with a U, 83 quadrupole couplings lay typically 10% from the measured ones, but small ones can be far off, and in four salts with nearly degenerate d orbitals Fe's Mössbauer splittings were mostly 1.6 to 3 times too large."}, "notes": ["The gradients are for atoms at rest. Vzz is the tensor's principal value of largest size. A coupling is the size of eQVzz/h, for the isotope's tabulated quadrupole moment Q (Stone, IAEA, INDC(NDS)-0833, 2021).", "The gradients are those of the magnetic state, whose order, uneven filling of the orbitals or slight distortion can give a site a gradient or an asymmetry that the structure's symmetry forbids. Where it makes a site's atoms differ, the largest is given. An NQR line leaves out the hyperfine field of that order, which would split it.", "The remaining notes are on the crystal's structure and ground state.", "r²SCAN puts the magnetic metals Cr, Fe and Co too low in energy beside many of their compounds, so one that has been made can seem unstable, most of all where that element is among its competing phases.", "r²SCAN can give a metal moments that are too large, or that the real one lacks, and can choose the wrong order."], "caution": "Some of these results are doubtful; see the notes after them.", "structure": {"cell": {"a": 3.947, "b": 17.55, "c": 3.808}, "sites": [["Y", "4c", 0, 0.0888, 0.25], ["Mg", "4c", 0, 0.2969, 0.25], ["Co", "4c", 0, 0.4671, 0.25]], "relaxed_in": "r²SCAN", "starting_structure": "a calculated one from the Alexandria database"}, "values": {"sites": {"Y": {"Vzz_1e21_V_per_m2": 2.84, "asymmetry": 0.91}, "Mg": {"Vzz_1e21_V_per_m2": -1.02, "asymmetry": 0.11, "isotope": "25Mg", "quadrupole_coupling_size_MHz": 4.93, "highest_NQR_line_MHz": 1.47}, "Co": {"Vzz_1e21_V_per_m2": -3.66, "asymmetry": 0.8, "Vzz_axis": "at 59° to its shortest bond (to Co)", "isotope": "59Co", "quadrupole_coupling_size_MHz": 37.2, "highest_NQR_line_MHz": 7.42}}}, "ground_state": {"method": "r²SCAN", "program": "dft", "energy_above_hull_meV_per_atom": 14, "magnetic_order": "antiferromagnetic"}, "notes_on_the_results": {"notes": ["By Löwdin's projections, Co's d orbitals hold 7.87 electrons, and dxy + dx²−y² − (dxz + dyz)/2 − dz² is −0.09, with z along the axis of Vzz. These counts move charge from anions to cations, so they compare only between sites with like neighbours, and to about 0.03 electron. A positive imbalance makes Vzz more positive, but uneven p orbitals, which aren't counted, often outweigh it.", "At Y and Mg, a coarser mesh of k-points may change the gradient by up to a quarter, or by 0.04 × 10²¹ V/m² where it is small.", "Where the asymmetry is near 1, Vzz's sign and axis say little."]}, "run_times": {"this_property": ["r²SCAN single point with electric field gradients, 2 runs (12 atoms, spin-polarised): 32 s (360 k-points) and 61 s (720 k-points) on 16 vCPUs (AMD EPYC).", "r²SCAN single point (12 atoms, 360 k-points, spin-polarised): 45 s on 16 vCPUs (AMD EPYC).", "Together these used 37 vCPU-minutes."]}}